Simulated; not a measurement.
{"formula": "Mn3PtS8", "space_group": "R-3m", "property": "one free layer's structure and bands, and the energy to peel it off the crystal", "method": {"name": "r²SCAN+rVV10, with HSE06 for the gap that is marked so", "program": "dft", "known_error": "Layers with moments or a Hubbard U are all but untested against measurement, and in our tests of r²SCAN+rVV10 on others its exfoliation energies lay within the wide scatter of measurements for three crystals and 35% under the one measurement for a fourth, the gaps of 11 monolayers were on average a fifth narrower than tunnelling spectra give on a substrate (which itself narrows them), and the ionisation energies of three dichalcogenides were within 0.15 eV of the usual values on a substrate, so that with the narrow gaps their affinities came out 0.4 to 0.6 eV too large, while wide-gap BN's ionisation energy was 1.5 eV too small. Those tests were all without HSE06."}, "notes": ["Those differ slightly, which adds to the error of any difference between the runs, and can by itself fail a check.", "The gap is called direct or indirect in the zone of the layer's magnetic cell.", "The layer is polar, so its ionisation energies and affinities are for its lower face and then its upper one, by the heights in its structure.", "The layer's other figures leave out spin–orbit coupling.", "The free layer keeps the order of spins that it has within the crystal, and no other was tried.", "The crystal's spins or orbitals distort it. The bulk structure given here averages that out, but the layer keeps it, and its strain and contacts are counted from the distorted crystal.", "The shortest contact between the crystal's layers is S–S.", "The layer was relaxed with about 14 Å of vacuum between its images, keeping its symmetry, and wasn't tested for distortions or unstable vibrations. Its cell is converged to about 0.3% by its stress, with any steps made between relaxations in fixed cells.", "The space group and the ground state are the bulk crystal's, as are the sizes of the errors in the later notes, though their warnings about the method hold for the layer too.", "The remaining notes are on the crystal's structure and ground state.", "A non-collinear magnetic order, of which none was calculated, may be lower.", "Without a U, the gap in r²SCAN+rVV10 of a compound with moments on an open d shell can be several times too narrow.", "r²SCAN+rVV10 can choose the wrong magnetic order, or give one to a crystal that really has none."], "caution": "Some of these results are doubtful; see the notes after them.", "structure": {"free_layer": {"layer_group_in_its_standard_setting": "p3m1", "cell": {"a": 6.772, "b": 11.703, "gamma": 90.0}, "columns": ["element", "x", "y", "height_Å", "moment_within_its_sphere_μB"], "atoms": [["Mn", 0.0, 0.1677, -0.008, 2.97], ["Mn", 0.5, 0.6677, -0.008, -2.97], ["Mn", 0.2491, 0.4155, -0.004, -2.98], ["Mn", 0.2509, 0.9155, -0.004, 2.98], ["Mn", 0.7491, 0.9155, -0.004, 2.98], ["Mn", 0.7509, 0.4155, -0.004, -2.98], ["Pt", 0.0, 0.6667, 0.001, -0.01], ["Pt", 0.5, 0.1667, 0.001, 0.01], ["S", 0.0, 0.3335, -1.325, 0.03], ["S", 0.5, 0.8335, -1.325, -0.03], ["S", 0.0, 0.8359, -1.316, -0.09], ["S", 0.5, 0.3359, -1.316, 0.09], ["S", 0.2463, 0.0818, -1.31, -0.1], ["S", 0.2537, 0.5818, -1.31, 0.1], ["S", 0.7463, 0.5818, -1.31, 0.1], ["S", 0.7537, 0.0818, -1.31, -0.1], ["S", 0.0, 0.9997, 1.282, -0.13], ["S", 0.5, 0.4997, 1.282, 0.13], ["S", 0.0, 0.4969, 1.309, 0.09], ["S", 0.5, 0.9969, 1.309, -0.09], ["S", 0.2464, 0.2508, 1.325, 0.02], ["S", 0.2536, 0.7508, 1.325, -0.02], ["S", 0.7464, 0.7508, 1.325, -0.02], ["S", 0.7536, 0.2508, 1.325, 0.02]], "relaxed_in": "r²SCAN+rVV10"}, "bulk_crystal": {"cell": {"a": 6.764, "c": 17.201}, "sites": [["Mn", "9d", 0.5, 0, 0.5], ["Pt", "3b", 0, 0, 0.5], ["S", "6c", 0, 0, 0.2426], ["S", "18h", 0.1641, 0.8359, 0.0902]], "relaxed_in": "r²SCAN+rVV10", "starting_structure": "a calculated one from the Alexandria database"}}, "values": {"exfoliation_energy_meV_per_Å2": 19.0, "exfoliation_energy_meV_per_atom": 63, "exfoliation_energy_from_a_better_stacking_meV_per_Å2": 19.6, "layer_band_gap_eV": 0.89, "layer_gap_is_direct": false, "layer_least_direct_gap_eV": 1.0, "layer_valence_top_at": "Γ", "layer_conduction_bottom_at": "S", "layer_band_gap_hse06_eV": 1.2, "layer_band_gap_with_spin_orbit_eV": 0.85, "layer_ionisation_energy_eV": [6.22, 6.23], "layer_electron_affinity_eV": [5.32, 5.34], "layer_step_in_vacuum_level_eV": 0.02, "layer_magnetic_order": "antiferromagnetic", "layer_thickness_between_outermost_nuclei_Å": 2.65, "layer_strain_when_freed_percent": 0.0, "layer_spacing_in_the_crystal_Å": 5.73, "shortest_contact_between_layers_Å": 3.64}, "ground_state": {"method": "r²SCAN+rVV10", "program": "dft", "energy_above_hull_meV_per_atom": 23, "magnetic_order": "antiferromagnetic"}, "notes_on_the_results": {"notes": ["By an estimate from runs of rigid layers, the crystal would gain 0.6 meV/Å² by sliding its layers to another stacking.", "Where the edges lie is less sure than the gap, since other valleys may come close.", "In HSE06, by the DFT code, at the same positions and without spin–orbit coupling or a dipole correction, the layer's gap is 1.20 eV. The crystal's gap in HSE06 is 1.01 eV.", "In the DFT code's r²SCAN+rVV10, with no dipole correction, the layer's gap is 0.85 eV with spin–orbit coupling and 0.89 eV without. The run with the coupling was started with the spins along the layer's normal.", "The cell given is the layer's magnetic one, with 2 times the area of its chemical cell.", "The remaining notes are on the crystal's structure and ground state.", "The crystal's relaxation began in space group C2/m with 12 atoms in the primitive cell, and ended within 0.03 Å of the higher symmetry of space group R-3m.", "In its magnetic order, a distortion strains the crystal by up to 0.2% and shifts atoms by up to 0.01 Å, which is averaged out in the structure that is given."]}, "run_times": {"this_property": ["r²SCAN+rVV10 single point, 11 runs (24 atoms, spin-polarised): from 20 s (15 k-points, cell with vacuum) to 79 s (105 k-points) on 16 vCPUs, summing to 11 min.", "r²SCAN+rVV10 relaxation in a fixed cell, 3 runs (24 atoms, 15 k-points, spin-polarised, cell with vacuum): from 28 s (3 steps) to 31 s (4 steps) on 16 vCPUs (AMD EPYC), summing to 87 s.", "r²SCAN+rVV10 single point with band energies, 5 runs (24 atoms, spin-polarised, cell with vacuum): from 29 s (12 k-points, bands at 11 k-points) to 2.6 min (15 k-points, bands at 56 k-points) on 16 vCPUs (AMD EPYC), summing to 9.0 min.", "HSE06 single point with band energies (24 atoms, 4 k-points, bands at 5 k-points, spin-polarised, cell with vacuum): 2.2 min on 32 vCPUs (AMD EPYC).", "HSE06 single point with band energies (24 atoms, 18 k-points, bands at 8 k-points, spin-polarised): 2.8 min on 16 vCPUs (AMD EPYC).", "PBEsol+U single point, 7 runs (24 atoms, spin-polarised): from 21 s (12 k-points) to 26 s (4 k-points, cell with vacuum) on 4 vCPUs (AMD EPYC), summing to 2.7 min.", "HSE06 single point (24 atoms, 4 k-points, spin-polarised, cell with vacuum): 7.7 min on 32 vCPUs (AMD EPYC).", "PBEsol+U search for the lowest filling of the orbitals (24 atoms, 12 k-points, spin-polarised, light settings): 65 s on 4 vCPUs (AMD EPYC).", "HSE06 single point with band energies (24 atoms, 18 k-points, bands at 8 k-points, spin-polarised): 13 min on 16 vCPUs (AMD EPYC).", "r²SCAN+rVV10+SOC single point with band energies (24 atoms, 12 k-points, bands at 11 k-points, cell with vacuum): 7.7 min on 16 vCPUs (AMD EPYC).", "Together these used 17 vCPU-hours."]}}